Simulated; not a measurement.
{"material": "AgMg(110) on YF₃(010) (β-YF₃ structure)", "family": "metal films on oxides and halides", "design": {"metal": "AgMg(110)", "substrate": "YF3(010)"}, "interface": "AgMg(110) on YF₃(010) (β-YF₃ structure)", "metal_structure": "caesium chloride", "model": "A clean film on a clean face, at 0 K. It is strained to a common cell with at least six of its atoms to a layer, and never to a smaller one or a multiple of that, even where the two lattices match, so it usually meets the face at many different sites. The work of adhesion is the work to part them, or twice the metal's surface energy if that is less. The contact angle follows from it by the Young–Dupré equation.", "method": "r²SCAN+rVV10 with PAW at 450 eV, in the DFT code. The learned potential PET-MAD searched for the face's reconstruction and the film's placing, and DFT relaxed the lowest that it found, with the ceramic's lower half held and the film's outer layers rigid. There is no dipole correction. Each material's crystal and surface energy, and an insulator's band edges, were calculated once beforehand, and aren't among this design's timed runs.", "check_against_measurements": {"summary": "The work of adhesion was compared with published wetting, mostly read at second hand (Harding 1970, Ogino 1973, Li 1992, Gladkikh 2015, and others). Nearly all is of liquid drops, whose works were divided by 0.78, the median ratio of the liquids' measured tensions to the calculated surface energies. On 46 pairs, changes were 0.73 J/m² off, against 0.84 for predicting none, but changes of substrate alone were no better than predicting none, and Fe, Co and Ni on silica came out about 1 J/m² too low. So the least change is supported only for a change of metal. A single contact angle, fitted to all pairs, does better, at 0.60. Pairs that reacted in the laboratory were left out, though some are allowed here, such as Ti on MgO. The angle was not scored, and the height and the barrier are unchecked. Three pairs that were found later, on Y₂O₃ and BaTiO₃, were missed by 0.4 to 0.6 J/m², and leave those figures nearly as they are. Only 16 of the listed crystals were compared, so the rest are unchecked, as are films of Sb, Bi and compounds.", "properties": {"work of adhesion": {"bar": "missed, with an error in a change of 0.73 J/m² where at most 0.45 was allowed, and 73% of signs right where 80% were needed", "least_change_taken_as_resolved": "0.8 J/m²"}}, "failed": {"a work of adhesion's change between two substrates": "an error in a change of 0.68 J/m², against a bar of 0.45 and 0.60 for predicting no change"}}, "known_limit": "The work to part is the strained film's, while the metal's surface energy is the unstrained one. The contact angle, the cap on the work of adhesion and any interface energy therefore mix the two, and may be biased where the strain changes the film's area by over 5%, as it does in this cell. The size of that bias wasn't calculated.", "warnings": ["The film is perfectly ordered, and none of its elements is let gather at a face. Its contact angle is only formal."], "work_of_adhesion_J_per_m2": 0.41, "work_to_part_J_per_m2": 0.41, "work_to_part_before_sides_relax_J_per_m2": 0.57, "work_to_part_by_PET_MAD_J_per_m2": 0.41, "given_back_as_sides_relax_J_per_m2": {"film": 0.06, "ceramic": 0.1}, "contact_angle_degrees": 129, "metal_surface_energy_J_per_m2": 1.09, "ceramic_surface_energy_mean_of_both_faces_J_per_m2": 0.81, "first_layer_above_highest_ceramic_atom_angstrom": 2.35, "first_layer_to_nearest_ceramic_atom": {"Ag–F": {"least_angstrom": 3.02, "mean_angstrom": 3.31, "film_atoms": 6, "film_atoms_near_the_least": 4, "near_means_within_angstrom": 0.35}, "Ag–Y": {"least_angstrom": 4.06, "mean_angstrom": 4.31, "film_atoms": 6, "film_atoms_near_the_least": 4, "near_means_within_angstrom": 0.35}, "Mg–F": {"least_angstrom": 2.05, "mean_angstrom": 2.55, "film_atoms": 6, "film_atoms_near_the_least": 4, "near_means_within_angstrom": 0.35}, "Mg–Y": {"least_angstrom": 3.65, "mean_angstrom": 3.85, "film_atoms": 6, "film_atoms_near_the_least": 4, "near_means_within_angstrom": 0.35}}, "in_the_top_angstrom_of_a_cell_of_the_bare_face": "2 F", "area_angstrom2": 83.0, "film_principal_strains": [-0.0321, -0.0651], "angle_as_laid_between_film_shortest_in_plane_bond_and_face_shortest_repeat_degrees": 36.2, "k_mesh": [3, 3, 1], "electron_barrier_with_HSE06_edges_eV": 2.87, "ceramic_HSE06_gap_on_its_mesh_eV": 10.32, "barrier_range_over_the_middle_atoms_eV": 0.19, "barrier_definition": "The bulk's HSE06 conduction edge, lined up on the electrostatic potential at the slab's middle atoms, less the slab's r²SCAN+rVV10 Fermi level. The range is the span of those atoms' line-ups. That span is between single sites of a thin, relaxed slab, and isn't the mean's error. In 173 test designs the innermost atoms alone moved the mean by at most about 0.25 eV.", "bulk_HSE06_and_r2SCAN_edges_seconds_on_16_CPUs": 31, "crystals": ["YF₃ is indexed in Pnma, with a = 6.364 Å, b = 6.838 Å, c = 4.347 Å, as DFT relaxed it. It started from the Crystallography Open Database's entry 4124705, which PET-MAD relaxed first.", "AgMg is indexed in Pm-3m, with a = 3.288 Å, as DFT relaxed it. It started from the Crystallography Open Database's entry 1509456, which PET-MAD relaxed first."], "structure_relaxed_by_PET_MAD": {"cell_angstrom": [[4.347, 6.364, 0.0], [-8.694, 6.364, 0.0], [0.0, 0.0, 33.642]], "elements": ["F", "F", "F", "F", "F", "F", "Y", "Y", "Y", "Y", "Y", "Y", "F", "F", "F", "F", "F", "F", "F", "F", "F", "F", "F", "F", "F", "F", "F", "F", "F", "F", "Y", "Y", "Y", "Y", "Y", "Y", "F", "F", "F", "F", "F", "F", "F", "F", "F", "F", "F", "F", "F", "F", "F", "F", "F", "F", "Y", "Y", "Y", "Y", "Y", "Y", "F", "F", "F", "F", "F", "F", "F", "F", "F", "F", "F", "F", "F", "F", "F", "F", "F", "F", "Y", "Y", "Y", "Y", "Y", "Y", "F", "F", "F", "F", "F", "F", "F", "F", "F", "F", "F", "F", "Mg", "Mg", "Mg", "Mg", "Mg", "Mg", "Ag", "Ag", "Ag", "Ag", "Ag", "Ag", "Mg", "Mg", "Mg", "Mg", "Mg", "Mg", "Ag", "Ag", "Ag", "Ag", "Ag", "Ag", "Mg", "Mg", "Mg", "Mg", "Mg", "Mg", "Ag", "Ag", "Ag", "Ag", "Ag", "Ag", "Mg", "Mg", "Mg", "Mg", "Mg", "Mg", "Ag", "Ag", "Ag", "Ag", "Ag", "Ag"], "positions_angstrom": [[-0.607, 7.376, 5.5], [-4.954, 7.376, 5.5], [-0.607, 1.011, 5.5], [-1.57, 10.558, 5.5], [2.777, 4.194, 5.5], [-1.57, 4.194, 5.5], [-4.697, 5.563, 6.757], [-4.697, 11.927, 6.757], [-0.35, 5.563, 6.757], [-1.827, 8.745, 6.757], [-6.174, 8.745, 6.757], [-1.827, 2.38, 6.757], [-3.895, 9.683, 6.714], [0.452, 3.318, 6.714], [-3.895, 3.318, 6.714], [-2.629, 6.5, 6.714], [-6.976, 6.5, 6.714], [1.718, 6.5, 6.714], [-1.617, 10.6, 8.074], [2.73, 4.236, 8.074], [-1.617, 4.236, 8.074], [-0.559, 7.418, 8.074], [-4.906, 7.418, 8.074], [-0.559, 1.054, 8.074], [-2.703, 8.503, 8.891], [-7.05, 8.503, 8.891], [-2.703, 2.139, 8.891], [-3.82, 11.685, 8.892], [0.527, 5.321, 8.892], [-3.82, 5.321, 8.892], [-4.066, 7.196, 10.19], [0.281, 0.831, 10.19], [0.281, 7.196, 10.19], [-2.457, 10.378, 10.19], [1.89, 4.013, 10.19], [-2.456, 4.013, 10.19], [-0.378, 9.407, 10.198], [-4.725, 9.407, 10.198], [-0.378, 3.042, 10.198], [-6.144, 6.225, 10.198], [2.55, 6.225, 10.198], [-1.797, 6.225, 10.198], [-3.833, 11.672, 11.468], [0.514, 5.308, 11.468], [-3.833, 5.308, 11.468], [-2.687, 8.49, 11.468], [-7.034, 8.49, 11.468], [-2.687, 2.126, 11.468], [-0.487, 7.403, 12.418], [-4.847, 7.408, 12.386], [-0.508, 1.04, 12.397], [-1.671, 10.578, 12.401], [2.686, 4.235, 12.386], [-1.686, 4.22, 12.41], [-4.615, 5.502, 13.596], [-4.586, 11.867, 13.614], [-0.258, 5.484, 13.626], [-1.908, 8.672, 13.629], [-6.258, 8.692, 13.588], [-1.929, 2.305, 13.623], [-3.964, 9.654, 13.668], [0.377, 3.299, 13.65], [-3.994, 3.277, 13.707], [-2.54, 6.473, 13.667], [-6.882, 6.475, 13.674], [1.802, 6.46, 13.701], [-1.681, 10.586, 14.981], [2.728, 4.215, 14.94], [-1.634, 4.163, 14.987], [-0.517, 7.321, 15.014], [-4.878, 7.406, 14.954], [-0.512, 1.036, 14.96], [-2.684, 8.452, 15.837], [-7.069, 8.528, 15.77], [-2.724, 2.066, 15.874], [-3.856, 11.655, 15.882], [0.552, 5.227, 15.923], [-3.79, 5.304, 15.747], [-4.066, 7.14, 17.028], [0.312, 0.881, 17.068], [0.309, 7.111, 17.12], [-2.458, 10.361, 17.09], [2.022, 3.984, 17.055], [-2.548, 3.974, 17.069], [-0.465, 9.351, 17.088], [-4.644, 9.422, 17.19], [-0.547, 2.981, 17.299], [-6.135, 6.219, 17.119], [2.588, 6.307, 17.189], [-1.684, 6.111, 17.235], [-3.788, 11.803, 18.478], [0.93, 5.147, 18.621], [-3.876, 5.314, 18.263], [-2.706, 8.377, 18.426], [-7.004, 8.538, 18.274], [-3.026, 2.24, 18.573], [-3.852, 12.018, 20.486], [-8.128, 15.278, 20.489], [-7.012, 11.327, 20.556], [-9.738, 19.616, 20.919], [-11.281, 14.508, 20.414], [-5.382, 16.476, 20.998], [-5.88, 13.764, 21.166], [-10.275, 16.938, 21.13], [-9.229, 12.851, 21.163], [-3.233, 14.84, 21.13], [-13.581, 15.941, 21.142], [-7.532, 18.065, 21.115], [-4.657, 14.357, 23.522], [-9.007, 17.548, 23.496], [-7.557, 13.267, 23.4], [-6.105, 8.982, 23.509], [-11.909, 16.449, 23.396], [-10.454, 12.173, 23.519], [-5.386, 11.668, 23.187], [-9.735, 14.873, 23.225], [-8.226, 10.644, 23.248], [-11.239, 19.072, 23.21], [-12.561, 13.822, 23.184], [-6.891, 15.89, 23.259], [-3.932, 12.193, 25.818], [-8.279, 15.375, 25.818], [-6.83, 11.132, 25.818], [-9.728, 19.618, 25.818], [-11.177, 14.315, 25.818], [-5.381, 16.436, 25.818], [-6.105, 13.784, 25.818], [-10.452, 16.966, 25.818], [-9.003, 12.724, 25.818], [-3.207, 14.845, 25.818], [-13.35, 15.906, 25.818], [-7.554, 18.027, 25.818], [-4.656, 14.315, 28.142], [-9.003, 17.497, 28.142], [-7.554, 13.254, 28.142], [-6.105, 9.011, 28.142], [-11.901, 16.436, 28.142], [-10.452, 12.193, 28.142], [-5.381, 11.663, 28.142], [-9.728, 14.845, 28.142], [-8.279, 10.602, 28.142], [-11.177, 19.088, 28.142], [-12.626, 13.784, 28.142], [-6.83, 15.906, 28.142]]}, "structure_relaxed_by_DFT": {"cell_angstrom": [[4.347, 6.364, 0.0], [-8.694, 6.364, 0.0], [0.0, 0.0, 33.642]], "elements": ["F", "F", "F", "F", "F", "F", "Y", "Y", "Y", "Y", "Y", "Y", "F", "F", "F", "F", "F", "F", "F", "F", "F", "F", "F", "F", "F", "F", "F", "F", "F", "F", "Y", "Y", "Y", "Y", "Y", "Y", "F", "F", "F", "F", "F", "F", "F", "F", "F", "F", "F", "F", "F", "F", "F", "F", "F", "F", "Y", "Y", "Y", "Y", "Y", "Y", "F", "F", "F", "F", "F", "F", "F", "F", "F", "F", "F", "F", "F", "F", "F", "F", "F", "F", "Y", "Y", "Y", "Y", "Y", "Y", "F", "F", "F", "F", "F", "F", "F", "F", "F", "F", "F", "F", "Mg", "Mg", "Mg", "Mg", "Mg", "Mg", "Ag", "Ag", "Ag", "Ag", "Ag", "Ag", "Mg", "Mg", "Mg", "Mg", "Mg", "Mg", "Ag", "Ag", "Ag", "Ag", "Ag", "Ag", "Mg", "Mg", "Mg", "Mg", "Mg", "Mg", "Ag", "Ag", "Ag", "Ag", "Ag", "Ag", "Mg", "Mg", "Mg", "Mg", "Mg", "Mg", "Ag", "Ag", "Ag", "Ag", "Ag", "Ag"], "positions_angstrom": [[-0.607, 7.376, 5.5], [-4.954, 7.376, 5.5], [-0.607, 1.011, 5.5], [-1.57, 10.558, 5.5], [2.777, 4.194, 5.5], [-1.57, 4.194, 5.5], [-4.697, 5.563, 6.757], [-4.697, 11.927, 6.757], [-0.35, 5.563, 6.757], [-1.827, 8.745, 6.757], [-6.174, 8.745, 6.757], [-1.827, 2.38, 6.757], [-3.895, 9.683, 6.714], [0.452, 3.318, 6.714], [-3.895, 3.318, 6.714], [-2.629, 6.5, 6.714], [-6.976, 6.5, 6.714], [1.718, 6.5, 6.714], [-1.617, 10.6, 8.074], [2.73, 4.236, 8.074], [-1.617, 4.236, 8.074], [-0.559, 7.418, 8.074], [-4.906, 7.418, 8.074], [-0.559, 1.054, 8.074], [-2.703, 8.503, 8.891], [-7.05, 8.503, 8.891], [-2.703, 2.139, 8.891], [-3.82, 11.685, 8.892], [0.527, 5.321, 8.892], [-3.82, 5.321, 8.892], [-4.066, 7.196, 10.19], [0.281, 0.831, 10.19], [0.281, 7.196, 10.19], [-2.457, 10.378, 10.19], [1.89, 4.013, 10.19], [-2.456, 4.013, 10.19], [-0.378, 9.407, 10.198], [-4.725, 9.407, 10.198], [-0.378, 3.042, 10.198], [-6.144, 6.225, 10.198], [2.55, 6.225, 10.198], [-1.797, 6.225, 10.198], [-3.833, 11.672, 11.468], [0.514, 5.308, 11.468], [-3.833, 5.308, 11.468], [-2.687, 8.49, 11.468], [-7.034, 8.49, 11.468], [-2.687, 2.126, 11.468], [-0.5, 7.416, 12.358], [-4.858, 7.418, 12.329], [-0.516, 1.051, 12.34], [-1.663, 10.591, 12.346], [2.696, 4.248, 12.328], [-1.674, 4.233, 12.352], [-4.635, 5.529, 13.598], [-4.6, 11.894, 13.614], [-0.275, 5.517, 13.631], [-1.885, 8.701, 13.639], [-6.236, 8.724, 13.58], [-1.911, 2.334, 13.621], [-3.961, 9.679, 13.609], [0.384, 3.328, 13.584], [-3.98, 3.304, 13.639], [-2.548, 6.501, 13.601], [-6.889, 6.501, 13.606], [1.793, 6.49, 13.631], [-1.665, 10.603, 14.923], [2.716, 4.241, 14.881], [-1.628, 4.189, 14.921], [-0.521, 7.364, 14.949], [-4.879, 7.428, 14.891], [-0.522, 1.052, 14.892], [-2.705, 8.472, 15.763], [-7.085, 8.532, 15.668], [-2.719, 2.094, 15.806], [-3.831, 11.67, 15.784], [0.553, 5.267, 15.82], [-3.765, 5.329, 15.67], [-4.076, 7.158, 17.005], [0.314, 0.873, 17.021], [0.319, 7.122, 17.12], [-2.459, 10.365, 17.092], [1.977, 3.978, 17.011], [-2.524, 3.992, 17.039], [-0.472, 9.353, 16.996], [-4.659, 9.45, 17.067], [-0.476, 3.025, 17.153], [-6.131, 6.216, 16.997], [2.594, 6.306, 17.07], [-1.689, 6.135, 17.119], [-3.79, 11.805, 18.365], [0.885, 5.198, 18.478], [-3.898, 5.304, 18.144], [-2.705, 8.39, 18.32], [-6.956, 8.491, 18.141], [-2.986, 2.27, 18.456], [-3.89, 12.034, 20.414], [-8.148, 15.312, 20.44], [-7.001, 11.309, 20.517], [-9.753, 19.613, 20.775], [-11.265, 14.487, 20.344], [-5.384, 16.476, 20.875], [-5.924, 13.771, 21.117], [-10.326, 16.95, 21.063], [-9.199, 12.85, 21.091], [-3.246, 14.84, 21.106], [-13.554, 15.925, 21.069], [-7.537, 18.066, 21.08], [-4.677, 14.368, 23.486], [-9.028, 17.567, 23.45], [-7.566, 13.268, 23.379], [-6.097, 8.97, 23.466], [-11.917, 16.451, 23.379], [-10.446, 12.172, 23.474], [-5.39, 11.668, 23.116], [-9.741, 14.88, 23.13], [-8.22, 10.638, 23.164], [-11.267, 19.075, 23.093], [-12.544, 13.826, 23.052], [-6.912, 15.898, 23.165], [-3.938, 12.2, 25.771], [-8.285, 15.383, 25.771], [-6.836, 11.14, 25.771], [-9.734, 19.626, 25.771], [-11.183, 14.322, 25.771], [-5.387, 16.443, 25.771], [-6.112, 13.792, 25.771], [-10.459, 16.974, 25.771], [-9.01, 12.731, 25.771], [-3.214, 14.852, 25.771], [-13.357, 15.913, 25.771], [-7.561, 18.034, 25.771], [-4.663, 14.322, 28.096], [-9.01, 17.504, 28.096], [-7.561, 13.261, 28.096], [-6.112, 9.018, 28.096], [-11.908, 16.443, 28.096], [-10.459, 12.2, 28.096], [-5.387, 11.67, 28.096], [-9.734, 14.852, 28.096], [-8.285, 10.609, 28.096], [-11.183, 19.095, 28.096], [-12.632, 13.792, 28.096], [-6.836, 15.913, 28.096]]}, "run_times": ["search of a film's placings with PET-MAD (144 atoms): 96 s on 16 vCPUs (AMD EPYC).", "r²SCAN+rVV10 relaxation of a slab, 5 runs (48 to 144 atoms): 51 to 425 s each on 16 vCPUs (AMD EPYC).", "r²SCAN+rVV10 levels of a slab (144 atoms): 135 s on 16 vCPUs (AMD EPYC)."]}